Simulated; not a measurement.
{"material": "amorphous SiO₂/largely crystalline HfO₂ with an oxide layer of 50% In and 50% Li", "family": "dipole layers between amorphous silica and largely crystalline hafnia", "design": {"dopant": "Li", "codopant": "In", "share": 50}, "added_cations_1e14_per_cm2": {"In": 3.63, "Li": 3.63}, "method": "Learned potentials made this structure. NEP89 quenched the two films, and PET-MAD relaxed them, and then, with every mass set to 25 u, melted the middle of the stack at 5000 K, held it at 3200 K for 4.5 ps, cooled it to 1400 K in 9 ps and then to 100 K, and relaxed it. r²SCAN at 500 eV (PAW, Γ point, dipole correction) then relaxed it for up to 12 steps, towards 0.12 eV/Å. Atoms tagged 0 stayed where the potentials put them, and those tagged 2 moved as one body. The undoped stacks' and crystalline oxides' values were calculated beforehand in the DFT code, with the same PAW files. A threshold shift is the vacuum step of a blank, which is the same stack with a layer of HfO₂, less this stack's.", "check_against_measurements": "This method missed its check: for six elements, differences between mean shifts were 0.32 V off, where 0.25 was allowed and predicting no change gives 0.44. That supports a large change's direction, and not its size. The other quantities are unchecked. No measured shift was compared for In. No measured shift was compared for Li.", "limits": "There is no silicon channel, gate metal or fixed charge, and the layer was put at the interface by hand. The potentials have no explicit long-range electrostatics. PET-MAD's energies favour large dipoles more than r²SCAN's do, so it probably exaggerates differences between layers. The slab's free faces can set its gap. The melt's height is fixed by an assumed volume for each oxide, which the added thickness mostly repeats.", "note": "This is one small glass. Its step scatters from glass to glass by 0.6 to 1.2 V, depending on the layer, so only the mean of many is a prediction. A state's shares are as the DFT code divides it among the atoms, and another division would give other shares.", "zero_of_the_shifts": "The blank only adds HfO₂ to HfO₂, which should shift nothing, yet its vacuum step lies 0.26 ± 0.05 V from that of the stack with no layer, for an unknown cause. So the zero of these shifts is unsure by about that much, and those from the blank were mostly more negative than the measured ones.", "threshold_shift_of_all_cells_V": {"mean": -0.662, "standard_error": 0.074, "cells": 127, "mean_from_the_stack_with_no_layer": -0.394}, "r2SCAN": {"vacuum_step_hafnia_less_silica_eV": 1.175, "slab_gap_eV": 3.181, "highest_filled_state_shares": {"O": 0.95, "Si": 0.0, "Hf": 0.04, "Li": 0.0, "In": 0.0}, "lowest_empty_state_shares": {"O": 0.66, "Si": 0.25, "Hf": 0.01, "Li": 0.05, "In": 0.04}, "threshold_shift_V": -2.7, "largest_force_left_eV_per_angstrom": 0.089, "dopants": {"In": {"effective_coordination_number": 4.68, "oxygen_bond_angstrom": 2.11, "share_of_its_oxygens_on_Si": 0.35, "share_of_its_oxygens_on_Hf": 0.65}, "Li": {"effective_coordination_number": 2.78, "oxygen_bond_angstrom": 1.957, "share_of_its_oxygens_on_Si": 0.67, "share_of_its_oxygens_on_Hf": 0.42}}, "Si_O_Si_bridges": 43, "oxygens_on_one_Si": 10, "O_O_bonds": 0}, "structure_from_the_learned_potentials": {"cell_angstrom": [10.5, 10.5, 28.0], "elements": "O Si Si O O O Si O O O O Si O Si Si O Si Si O O O Si Si O O O O O O O O O Si O O O Si Si O O O Si O O O O Si O Si O Si O O O O Si O O Si Si O O Si Si O O Si O Si O O O Hf O O Hf O O Hf O O O Hf Hf Hf O O Hf O O Hf O O Hf O O O Hf O O O O O O Hf Hf O O O O O O O O O O O Hf Hf O O O O O O Hf Hf O O Hf O O Hf Hf Hf O O O O Hf O Hf Hf Hf O O O Li O Li Li O O In Li O O In In In", "tags": "1101111001111010111110111011011110010100000000110000011001111100100100001221221122211221221112221111111221112112122212211121221222112222211112211111111111111111", "positions_angstrom": [[1.384, 2.511, 9.617], [2.101, 8.287, 9.329], [0.545, 3.571, 8.784], [2.6, 2.805, 12.067], [10.447, 4.6, 9.926], [8.323, 2.216, 11.571], [5.707, 3.412, 13.995], [4.433, 6.752, 5.197], [5.133, 9.379, 5.693], [7.118, 9.527, 9.428], [4.909, 5.608, 9.438], [9.569, 5.664, 10.804], [2.076, 4.009, 14.343], [8.955, 9.348, 6.834], [4.868, 9.288, 13.568], [5.259, 4.156, 5.253], [1.097, 7.654, 12.155], [9.297, 1.007, 12.086], [2.054, 6.672, 17.466], [5.036, 0.7, 10.312], [8.495, 4.853, 11.721], [8.358, 6.497, 8.087], [3.744, 10.29, 10.766], [6.27, 3.391, 12.442], [1.967, 1.33, 14.232], [4.256, 7.725, 7.634], [8.81, 6.575, 9.634], [10.305, 6.652, 11.849], [6.817, 6.023, 8.011], [6.704, 2.728, 15.066], [0.955, 8.86, 13.247], [3.689, 9.544, 14.685], [6.18, 0.427, 9.254], [9.848, 2.943, 7.81], [9.446, 10.3, 8.048], [4.132, 9.791, 12.206], [4.066, 5.213, 5.631], [1.622, 1.932, 11.136], [5.896, 3.523, 7.663], [5.955, 1.586, 5.738], [10.474, 4.151, 5.52], [6.244, 3.152, 6.117], [1.408, 8.662, 7.871], [2.59, 8.597, 5.63], [10.284, 9.016, 5.908], [8.441, 7.936, 7.407], [7.494, 3.588, 11.434], [9.26, 10.452, 10.782], [6.064, 0.06, 6.351], [7.864, 3.404, 5.931], [1.165, 8.214, 6.338], [2.559, 4.74, 5.183], [1.379, 4.453, 7.687], [7.524, 1.334, 9.154], [2.357, 0.551, 10.775], [1.242, 4.994, 6.135], [0.971, 6.608, 6.166], [2.532, 6.703, 9.2], [2.701, 2.698, 13.723], [8.524, 0.023, 9.384], [6.091, 10.202, 14.092], [6.921, 4.015, 9.933], [9.262, 3.897, 6.595], [3.867, 6.323, 8.424], [3.501, 9.107, 9.656], [5.434, 0.229, 7.851], [4.122, 8.143, 6.036], [1.218, 8.371, 10.653], [6.134, 4.733, 8.725], [9.126, 5.378, 7.237], [7.634, 10.082, 6.194], [3.843, 5.244, 7.23], [3.729, 2.504, 17.668], [5.504, 7.759, 21.0], [5.502, 10.482, 20.806], [1.8, 9.92, 14.733], [9.003, 7.758, 20.998], [7.255, 5.272, 22.761], [0.196, 7.59, 17.354], [7.494, 7.712, 15.331], [9.006, 10.482, 20.807], [0.252, 2.832, 22.811], [9.003, 3.979, 22.388], [9.05, 4.888, 18.693], [7.152, 2.441, 17.16], [3.752, 5.273, 22.761], [9.001, 2.508, 20.998], [3.938, 7.543, 17.427], [3.752, 8.081, 22.813], [7.253, 2.831, 22.817], [8.93, 10.307, 18.568], [0.107, 1.12, 18.992], [7.253, 6.365, 19.19], [9.004, 9.228, 22.39], [0.254, 8.081, 22.813], [0.254, 0.023, 22.764], [8.246, 0.699, 16.691], [2.018, 5.089, 18.734], [5.245, 7.763, 13.239], [7.294, 9.132, 18.983], [5.713, 6.302, 17.142], [7.22, 1.174, 19.027], [9.057, 3.338, 17.095], [0.252, 5.273, 22.761], [2.004, 3.978, 22.388], [7.345, 7.658, 17.566], [3.935, 6.407, 19.124], [3.761, 3.89, 19.132], [7.253, 0.021, 22.764], [3.771, 1.14, 19.187], [5.321, 1.11, 17.082], [9.005, 5.232, 20.804], [9.015, 0.305, 13.482], [2.004, 10.481, 20.806], [5.504, 5.233, 20.805], [5.504, 2.508, 21.001], [0.228, 9.107, 18.854], [5.504, 3.979, 22.388], [7.253, 6.644, 21.288], [2.188, 3.814, 17.13], [9.006, 8.854, 17.032], [5.616, 8.81, 17.158], [2.004, 2.507, 20.999], [5.24, 4.944, 14.09], [3.753, 2.832, 22.814], [3.753, 1.392, 21.289], [5.563, 4.951, 18.72], [7.254, 8.08, 22.815], [2.002, 5.232, 20.805], [2.003, 9.228, 22.389], [0.188, 6.404, 19.136], [3.698, 6.929, 15.512], [0.252, 6.643, 21.287], [5.504, 9.229, 22.39], [0.252, 1.392, 21.288], [2.003, 7.759, 20.997], [3.753, 0.022, 22.765], [2.08, 1.23, 17.14], [0.329, 3.94, 18.976], [1.846, 10.281, 18.576], [5.359, 3.616, 17.168], [7.252, 1.393, 21.29], [3.753, 6.644, 21.287], [5.491, 10.288, 18.618], [3.569, 9.194, 18.576], [2.303, 6.712, 12.671], [0.34, 6.863, 15.409], [9.059, 6.499, 15.26], [4.317, 2.482, 14.085], [4.148, 6.362, 12.574], [6.063, 8.12, 8.64], [0.276, 1.664, 11.956], [8.95, 6.266, 17.211], [0.442, 2.563, 17.387], [5.239, 1.027, 15.152], [1.428, 9.252, 16.585], [7.276, 3.838, 18.772], [2.035, 5.982, 14.739], [5.73, 6.679, 14.959], [7.922, 9.873, 15.047]]}, "structure_after_r2SCAN": {"cell_angstrom": [10.5, 10.5, 28.0], "elements": "O Si Si O O O Si O O O O Si O Si Si O Si Si O O O Si Si O O O O O O O O O Si O O O Si Si O O O Si O O O O Si O Si O Si O O O O Si O O Si Si O O Si Si O O Si O Si O O O Hf O O Hf O O Hf O O O Hf Hf Hf O O Hf O O Hf O O Hf O O O Hf O O O O O O Hf Hf O O O O O O O O O O O Hf Hf O O O O O O Hf Hf O O Hf O O Hf Hf Hf O O O O Hf O Hf Hf Hf O O O Li O Li Li O O In Li O O In In In", "tags": "1101111001111010111110111011011110010100000000110000011001111100100100001221221122211221221112221111111221112112122212211121221222112222211112211111111111111111", "positions_angstrom": [[1.462, 2.503, 9.482], [2.105, 8.302, 9.316], [0.545, 3.571, 8.784], [2.66, 2.874, 11.858], [10.455, 4.579, 9.94], [8.226, 2.225, 11.573], [5.59, 3.581, 13.797], [4.433, 6.752, 5.197], [5.133, 9.379, 5.693], [7.097, 9.615, 9.494], [4.908, 5.603, 9.434], [9.573, 5.666, 10.804], [1.906, 4.125, 14.034], [8.955, 9.348, 6.834], [4.915, 9.44, 13.421], [5.259, 4.156, 5.253], [1.077, 7.703, 12.09], [9.331, 1.115, 12.021], [1.935, 6.801, 17.088], [4.954, 0.852, 10.199], [8.491, 4.86, 11.715], [8.358, 6.497, 8.087], [3.699, 10.394, 10.675], [6.131, 3.489, 12.243], [1.913, 1.437, 13.942], [4.256, 7.725, 7.634], [8.823, 6.566, 9.622], [10.275, 6.696, 11.816], [6.817, 6.023, 8.011], [6.652, 2.948, 14.812], [1.0, 8.972, 13.103], [3.772, 9.764, 14.56], [6.167, 0.511, 9.242], [9.848, 2.943, 7.81], [9.446, 10.3, 8.048], [4.128, 9.982, 12.112], [4.066, 5.213, 5.631], [1.628, 1.985, 11.022], [5.896, 3.523, 7.663], [5.955, 1.586, 5.738], [10.474, 4.151, 5.52], [6.244, 3.152, 6.117], [1.408, 8.662, 7.871], [2.59, 8.597, 5.63], [10.284, 9.016, 5.908], [8.441, 7.936, 7.407], [7.468, 3.626, 11.394], [9.301, 10.552, 10.73], [6.064, 0.06, 6.351], [7.864, 3.404, 5.931], [1.165, 8.214, 6.338], [2.559, 4.74, 5.183], [1.379, 4.453, 7.687], [7.525, 1.392, 9.082], [2.256, 0.543, 10.701], [1.242, 4.994, 6.135], [0.971, 6.608, 6.166], [2.546, 6.72, 9.203], [2.632, 2.827, 13.52], [8.518, 0.084, 9.367], [6.17, 10.356, 13.851], [7.001, 4.034, 9.863], [9.262, 3.897, 6.595], [3.867, 6.323, 8.424], [3.503, 9.141, 9.627], [5.434, 0.229, 7.851], [4.122, 8.143, 6.036], [1.154, 8.394, 10.572], [6.134, 4.733, 8.725], [9.126, 5.378, 7.237], [7.634, 10.082, 6.194], [3.843, 5.244, 7.23], [3.615, 2.72, 17.313], [5.373, 8.014, 20.668], [5.372, 10.738, 20.475], [1.851, 10.059, 14.544], [8.872, 8.014, 20.667], [7.124, 5.528, 22.43], [0.088, 7.777, 17.053], [7.405, 7.842, 15.068], [8.875, 10.737, 20.476], [0.122, 3.087, 22.48], [8.872, 4.235, 22.057], [8.933, 5.104, 18.392], [7.056, 2.672, 16.904], [3.622, 5.529, 22.43], [8.87, 2.764, 20.667], [3.79, 7.794, 17.114], [3.622, 8.337, 22.482], [7.122, 3.086, 22.485], [8.834, 10.547, 18.274], [0.004, 1.363, 18.669], [7.116, 6.596, 18.867], [8.874, 9.484, 22.058], [0.123, 8.336, 22.481], [0.123, 0.279, 22.432], [8.192, 0.956, 16.437], [1.896, 5.28, 18.42], [5.235, 7.922, 13.007], [7.205, 9.37, 18.647], [5.573, 6.531, 16.852], [7.096, 1.417, 18.723], [8.94, 3.599, 16.78], [0.121, 5.529, 22.43], [1.873, 4.234, 22.056], [7.226, 7.872, 17.271], [3.789, 6.644, 18.788], [3.623, 4.105, 18.779], [7.122, 0.277, 22.432], [3.631, 1.378, 18.84], [5.226, 1.326, 16.781], [8.874, 5.488, 20.472], [9.172, 0.391, 13.414], [1.873, 10.737, 20.475], [5.373, 5.488, 20.474], [5.373, 2.763, 20.669], [0.106, 9.34, 18.52], [5.373, 4.235, 22.057], [7.122, 6.899, 20.956], [2.059, 4.026, 16.762], [8.922, 9.089, 16.674], [5.5, 9.026, 16.865], [1.873, 2.763, 20.667], [5.1, 5.11, 13.812], [3.623, 3.087, 22.483], [3.622, 1.648, 20.958], [5.429, 5.175, 18.411], [7.123, 8.336, 22.484], [1.872, 5.488, 20.474], [1.873, 9.484, 22.058], [0.09, 6.629, 18.808], [3.603, 7.14, 15.192], [0.122, 6.898, 20.956], [5.373, 9.485, 22.058], [0.121, 1.648, 20.957], [1.872, 8.015, 20.665], [3.622, 0.278, 22.433], [1.953, 1.407, 16.778], [0.213, 4.148, 18.642], [1.745, 10.508, 18.285], [5.246, 3.845, 16.85], [7.122, 1.649, 20.958], [3.622, 6.899, 20.956], [5.376, 10.51, 18.314], [3.466, 9.419, 18.302], [2.274, 6.75, 12.545], [0.208, 7.025, 15.111], [8.938, 6.625, 14.997], [4.22, 2.65, 13.974], [4.084, 6.427, 12.54], [5.967, 8.137, 8.982], [0.231, 1.897, 11.782], [8.838, 6.493, 16.927], [0.312, 2.767, 17.039], [5.219, 1.144, 14.908], [1.467, 9.353, 16.353], [7.152, 4.076, 18.474], [1.934, 6.046, 14.669], [5.647, 6.813, 14.725], [7.959, 10.004, 14.88]]}, "run_times": ["melt and quench of 2 cells with the learned potential PET-MAD, 64 runs (160 atoms): 4,083 to 8,524 s each on 4 vCPUs (AMD EPYC).", "r²SCAN relaxation, 127 runs (160 atoms): 105 to 904 s each on 16 vCPUs (AMD EPYC, Intel Xeon).", "HSE06 single point, 4 runs (160 atoms): 442 to 1,433 s each on 16 vCPUs (AMD EPYC, Intel Xeon)."]}